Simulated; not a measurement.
{"formula": "Sr4Se3S", "space_group": "R-3m", "property": "electric field gradients and quadrupole couplings", "method": {"name": "r²SCAN+rVV10", "program": "dft", "known_error": "In our tests on 74 crystals, 83 quadrupole couplings of various elements lay typically 10% from the measured ones, and within 25% four times in five, though small ones can be far off."}, "notes": ["The gradients are for atoms at rest. Vzz is the tensor's principal value of largest size. A coupling is the size of eQVzz/h, for the isotope's tabulated quadrupole moment Q (Stone, IAEA, INDC(NDS)-0833, 2021). A site's number counts its element's sites in the structure's order.", "The remaining notes are on the crystal's structure and ground state.", "The gap in r²SCAN+rVV10 is typically 20 to 30% too narrow, by our tests."], "structure": {"cell": {"a": 4.373, "c": 42.869}, "sites": [["Sr", "6c", 0, 0, 0.127], ["Sr", "6c", 0, 0, 0.3757], ["Se", "3a", 0, 0, 0], ["Se", "6c", 0, 0, 0.2486], ["S", "3b", 0, 0, 0.5]], "relaxed_in": "r²SCAN+rVV10", "starting_structure": "a calculated one from the Materials Project"}, "values": {"sites": {"Sr1": {"Vzz_1e21_V_per_m2": 0.41, "asymmetry": 0.0, "isotope": "87Sr", "quadrupole_coupling_size_MHz": 3.02, "highest_NQR_line_MHz": 0.504}, "Sr2": {"Vzz_1e21_V_per_m2": -0.34, "asymmetry": 0.0, "isotope": "87Sr", "quadrupole_coupling_size_MHz": 2.53, "highest_NQR_line_MHz": 0.422}, "Se1": {"Vzz_1e21_V_per_m2": 0.59, "asymmetry": 0.0}, "Se2": {"Vzz_1e21_V_per_m2": 0.65, "asymmetry": 0.0}, "S": {"Vzz_1e21_V_per_m2": -0.77, "asymmetry": 0.0, "Vzz_axis": "along c", "isotope": "33S", "quadrupole_coupling_size_MHz": 1.29, "highest_NQR_line_MHz": 0.644}}}, "ground_state": {"method": "r²SCAN+rVV10", "program": "dft", "energy_above_hull_meV_per_atom": 4, "magnetic_order": "none"}, "notes_on_the_results": {"notes": ["By Löwdin's projections, S's p orbital along the axis of Vzz holds 1.63 electrons, and the two across it 1.62 each on average. These counts move charge from anions to cations, so they compare only between sites with like neighbours, and to about 0.03 electron. In our tests an imbalance of under 0.2 electron followed the gradient poorly."]}, "run_times": {"this_property": ["r²SCAN+rVV10 single point with electric field gradients (8 atoms, 196 k-points): 15 s on 4 vCPUs (AMD EPYC).", "r²SCAN+rVV10 single point (8 atoms, 196 k-points): 15 s on 4 vCPUs (AMD EPYC).", "Together these used 2.0 vCPU-minutes."]}}